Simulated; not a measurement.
{"step": "Al(dmap)(CH3)2* → Al(dmap)(CH3)* + CH3*", "covered_by": "O*, 20 in the cell, or 10.9 a nm²", "abbreviations": {"dmap": "1-dimethylamino-2-propoxide, C5H12NO"}, "face": "θ-CuAl₂(001)", "about": "Part of a network of reactions for the thermal atomic layer deposition of CuAl2 on itself. The slab was cut from the crystal at rev-vdW-DF2's lattice (a = 6.044, c = 4.870 Å), and is 7.1 Å thick, with its lowest 55% of atoms held and Al outermost. In rev-vdW-DF2 it had the lowest surface energy of 29 endings of 9 low-index faces that aren't polar, each in its smallest cell, at chemical potentials midway between those of the film's equilibria with its two neighbouring solids. In rev-vdW-DF2's tests of this slab with Cl, CO and an adatom, a finer k-mesh than the energies' moved an energy of adsorption by up to 0.07 eV (5.8%), a wider cell (where the site was the same) by 0.02 eV (1.8%), and more held layers by 0.10 eV (8.0%), where the percentages are of those energies' mean size. The film is taken to be this form of the crystal, though it may grow in another, or be amorphous.", "method": "Plane-wave PAW DFT in our DFT code. rev-vdW-DF2 made the structures and vibrations, from starts that learned potentials proposed, and r²SCAN+rVV10, optB88-vdW and RPBE are single points on those structures. optB88-vdW is close kin to rev-vdW-DF2, so their agreement shows little. RPBE has no dispersion, so it binds large fragments too weakly, to the slab and to each other. A star marks what is adsorbed. Energies are electronic, with no zero-point energy unless they say so. PET-MAD ran with D3 dispersion. The slab is Al80Cu30, with its lowest 60 atoms held, in a cell of 1.83 nm² by 25 Å, with a dipole correction. Its k-mesh is 2×2 shifted for structures and 3×3 for energies, which are extrapolated from a Gaussian smearing of 0.2 eV. Each energy had a search for lower electronic states. rev-vdW-DF2's also tested for a magnet, and the other methods have spin only where it found one. In a bond or a structure the slab's atoms are marked (s) and the layer's (l), and z is from the slab's highest atom under the layer alone. Atoms count as bonded within 1.22 times the sum of their covalent radii plus 0.1 Å, and hollows of different stacking aren't told apart. Wavenumbers are with the slab held still, so by the reduced mass the stretch of a bond to one of its atoms is too low, by up to about half where that atom is much the lighter. The layer is held still too, so the stretch of a heavy atom's bond to one of its light atoms can be several times too low. The layer's copies are spectators, and whatever the equation names is added to them. Every structure has that same count, which stay whole on the slab but are arranged anew, and its energy is taken against the layer alone, as its own search arranged it, which needn't be the lowest way. What is added can squeeze the spectators into the rest of a small cell, which can cost more than on a wide face at this coverage. Only a metal atom that is added, bare or in a complex, may bond to spectators, and not if one of its ligands is their like. Any other bond to one counts as another species, and so as another step. Whether such a layer would form, or last at a process's temperature, isn't tested here. Each reactant and product is at its lowest found, in a cell of its own with the whole layer.", "the_layer_alone_in_rev-vdW-DF2": {"copies_by_their_bonds": {"O to 3 Al": 16, "O to 2 Al and 1 Cu": 3, "O to 4 Al": 1}, "copies_under_a_slab_atom": 1, "it_rebuilds_the_face": "It moves atoms of the slab by up to about 1.0 Å."}, "search": "The learned potential PET-MAD began 18 scans and 40 guesses with the bonds half made, tried tops in 80 further arrangements of the spectators, and refined the lowest.", "known_errors": ["Against 15 barriers of small molecules on Ru, Rh, Ir and NiAl, derived from measurements (three are those of functionals that match molecular beams, one of them RPBE), the mean absolute error was 0.41 eV (46% of the mean size) in rev-vdW-DF2, 0.50 (55%) in r²SCAN+rVV10, 0.35 (39%) in optB88-vdW and 0.16 (18%) in RPBE. On average rev-vdW-DF2 put the 7 from the gas 0.56 eV (77%) too low, the 5 splittings on the surface 0.29 eV (31%) too low and the 3 recombinations 0.28 eV (22%) too high. In rev-vdW-DF2, 29 differences between them of over 0.2 eV (0.87 on average) were 58% off, and 86% had the right sign. So rev-vdW-DF2 missed our pass mark (0.2 eV and 25%, with differences under 50% off and 85% right in sign). RPBE met it. Trends between faces are barely tested. No measured case had a halogen, a precursor or a large ligand, or was on Mo or a silicide.", "In all 26 whole reactions that were checked against tabulated enthalpies (of metal halides, carbonyls and RuO₄), all four methods put the way from the gaseous precursor to the film too far uphill, by a mean 1.6 to 1.9 eV a molecule (47% to 57% of the mean size). Their spread doesn't show this error, and how it's shared among the steps is unknown.", "That check is of clean faces. Among spectators only two values were checked, water's binding among O on Ru and CO's barrier to burning among O on Rh (with 0.44 of a layer, against the measured 0.5), and the mean absolute error was 0.18 eV (20% of the mean size) in rev-vdW-DF2, 0.33 (37%) in r²SCAN+rVV10, 0.18 (21%) in optB88-vdW and 0.27 (30%) in RPBE. These are too few for a pass.", "A lower arrangement may exist. A fragment that is no step's reactant has seldom had such a start.", "Of 161 random states and tops on covered faces, a search twice as long from another seed found one lower by over 0.1 eV for 29 (18%), by 1.12 eV at most, and only a higher one for 25. It found one for 1 of the 2 that had none.", "In 14 random cases with no spin in the narrower cells, VASP's r²SCAN+rVV10 gave the saddles' heights over their two ends within 0.008 eV of this program's on average (1.0% of their mean size), and 0.04 eV at worst."], "outcome": "Its barrier is unknown, which doesn't show that the step is slow. At the top that was found, a spectator had reacted or been pushed off, or an atom of the slab had left its site. That may mean that the layer leaves it no room or reacts with it, or only that the search failed.", "doubts": ["Some of these results are doubtful; see the notes after them."], "notes_on_the_results": {"doubts": ["Al(dmap)(CH3)2*, with the layer, moves an atom of the slab by about 1.74 Å, so it doesn't simply lie on the face as that was cut.", "Al(dmap)(CH3)*, with the layer, moves an atom of the slab by about 1.55 Å, so it doesn't simply lie on the face as that was cut."]}, "run_times": ["a search for a fragment's layers with the learned potential PET-MAD (145 atoms): 3,817 s on 16 vCPUs (AMD EPYC).", "anneals by molecular dynamics, and relaxations with a learned potential, and not DFT (130 atoms): 143 s on one shared H100.", "relaxations with a learned potential, and not DFT (130 atoms): 1 s on one shared H100.", "rev-vdW-DF2 relaxation of a slab in our DFT code, 4 runs (130 atoms): 97 to 301 s each on 16 vCPUs (AMD EPYC, Intel Xeon).", "rev-vdW-DF2 single point on a slab in our DFT code, with a search for lower electronic states, 4 runs (130 to 158 atoms): 48 to 740 s each on 16 vCPUs (AMD EPYC, Intel Xeon).", "a search for a fragment's poses with the learned potential PET-MAD (138 atoms): 1,547 s on 16 vCPUs (AMD EPYC).", "a search for a step's saddles with the learned potential PET-MAD, 2 runs (138 to 158 atoms): 2,345 to 3,143 s each on 16 vCPUs (AMD EPYC).", "a search for a fragment's poses among spectators with the learned potential PET-MAD (158 atoms): 1,058 s on 16 vCPUs (AMD EPYC).", "rev-vdW-DF2 search for a saddle and its ends in our DFT code, with the learned potential PET-MAD choosing the steps (158 atoms): 2,306 s on 16 vCPUs (AMD EPYC).", "r²SCAN+rVV10 single point on a slab in our DFT code, with a search for lower electronic states, 2 runs (130 to 158 atoms): 498 to 847 s each on 16 vCPUs (Intel Xeon).", "optB88-vdW single point on a slab in our DFT code, with a search for lower electronic states, 2 runs (130 to 158 atoms): 140 to 195 s each on 16 vCPUs (AMD EPYC, Intel Xeon).", "RPBE single point on a slab in our DFT code, with a search for lower electronic states, 2 runs (130 to 158 atoms): 74 to 120 s each on 16 vCPUs (AMD EPYC).", "rev-vdW-DF2 force constants of an adsorbate by finite differences in our DFT code, 5 runs (158 atoms): 932 to 1,400 s each on 16 vCPUs (AMD EPYC, Intel Xeon)."]}